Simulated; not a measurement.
{"material": "amorphous Sb₃₃S₆₇", "nominal_atomic_percent": {"S": 67.0, "Sb": 33.0}, "how_its_cells_were_made": "A learned potential (a NEP) cooled 6 melts of about 100 atoms (starting temperature 1200 K) at 0.7 K/ps, under 0.3 GPa, and another, PET-MAD, annealed them. VASP, in r²SCAN+rVV10 without spin, then relaxed each glass's atoms and volume at 0 K. The melts were cooled under a load, which was chosen to bring six trial glasses near their measured densities. So fast a quench leaves more disorder than a real glass has, and the composition may really crystallise or unmix.", "cell": "Number 3 of 6. One cell's values scatter about the glass's.", "atoms_in_the_cell": {"S": 65, "Sb": 32}, "structure": {"method": "A learned potential's quench, last relaxed in r²SCAN+rVV10 by our DFT code.", "cubic_cell_side_angstrom": 13.835, "positions_angstrom": {"S": [[3.37, 12.36, 2.44], [7.81, 3.12, 9.05], [6.55, 4.3, 11.99], [2.67, 12.93, 10.07], [7.47, 10.49, 12.08], [6.03, 0.34, 8.44], [4.75, 0.44, 4.95], [0.04, 10.52, 11.63], [1.3, 4.49, 11.34], [1.2, 8.34, 2.71], [13.43, 1.25, 9.4], [6.54, 0.64, 1.86], [4.28, 3.8, 8.99], [0.98, 10.09, 3.71], [6.17, 10.7, 1.73], [2.57, 2.68, 8.8], [4.89, 6.22, 0.95], [12.53, 8.78, 0.34], [13.45, 12.62, 1.37], [13.43, 4.85, 0.35], [7.99, 0.25, 11.58], [10.51, 0.46, 0.4], [10.12, 7.28, 3.61], [0.95, 13.26, 4.7], [4.78, 10.86, 5.69], [10.45, 8.97, 11.17], [11.57, 3.42, 6.78], [1.28, 6.02, 9.93], [11.83, 13.28, 7.02], [8.16, 4.82, 1.48], [13.45, 7.1, 3.34], [9.33, 8.31, 7.98], [0.47, 3.48, 3.93], [8.26, 8.09, 1.12], [8.31, 11.67, 8.97], [11.94, 9.71, 5.9], [2.72, 1.45, 7.15], [3.65, 7.57, 7.87], [11.26, 12.79, 10.71], [2.04, 7.75, 12.9], [5.05, 7.34, 10.94], [11.75, 1.0, 4.0], [2.95, 4.64, 12.51], [9.16, 10.49, 3.33], [9.48, 12.59, 0.82], [8.67, 6.35, 0.28], [10.23, 3.27, 12.02], [6.4, 5.68, 6.44], [3.09, 3.2, 1.76], [11.52, 5.67, 9.46], [5.93, 3.8, 3.67], [0.07, 1.27, 11.38], [2.31, 13.4, 13.3], [5.12, 10.53, 9.09], [9.45, 12.45, 2.97], [3.29, 6.0, 4.35], [8.17, 1.0, 5.44], [11.02, 4.02, 2.67], [6.76, 7.47, 9.8], [4.04, 10.52, 12.6], [13.17, 8.61, 8.61], [1.8, 10.91, 7.39], [6.7, 11.13, 5.49], [4.13, 9.18, 4.67], [0.56, 5.56, 6.72]], "Sb": [[12.67, 12.53, 3.69], [6.06, 7.92, 7.42], [8.6, 4.75, 10.77], [13.32, 1.19, 5.9], [11.49, 9.3, 3.54], [5.07, 12.67, 0.72], [6.86, 13.39, 4.01], [1.88, 9.02, 5.97], [11.6, 6.22, 1.61], [10.36, 10.29, 9.03], [3.72, 12.98, 7.82], [5.63, 11.82, 11.15], [9.35, 0.03, 9.5], [2.33, 5.91, 0.78], [5.74, 6.28, 4.14], [2.56, 1.17, 11.43], [3.33, 3.55, 4.18], [8.65, 1.95, 13.29], [6.08, 1.87, 6.48], [13.03, 2.9, 1.81], [12.6, 4.94, 5.13], [5.87, 2.36, 10.39], [13.33, 4.24, 8.5], [13.11, 12.64, 9.01], [1.65, 0.17, 1.8], [6.03, 9.21, 13.55], [12.96, 7.31, 10.68], [5.57, 3.89, 1.12], [11.62, 10.58, 12.65], [3.4, 8.96, 9.93], [11.51, 7.56, 7.08], [0.98, 9.75, 0.0]]}}, "density": {"method": "The volume that VASP's r²SCAN+rVV10 gave after the learned potential's quench.", "known_error": "It was about 4% under the measured density in 32 chalcogenide glasses and films.", "g_per_cm3": 3.75}, "thermal_conductivity": {"method": "Calculated by the harmonic theory of Allen and Feldman, in r²SCAN+rVV10 without spin, by our plane-wave PAW DFT code. That relaxed the cell's atoms again at its volume, to 0.003 eV/Å, and found its force constants by perturbation theory, at 300 eV and Γ. They were interpolated to 4×4×4 wavevectors. The long-ranged forces of the Born charges are left out in this cell, where the filled and empty levels at that k-point, which may be a defect's, lie within 0.5 eV, and the levels there are smeared by 0.05 eV. A mode's diffusivity sums its couplings to the others by the heat flux, and we gave that sum's delta function a Gaussian's standard deviation of 0.51 meV, which is four spacings of the lower half of the modes. The modes have Bose–Einstein statistics, and the structure is frozen at every temperature. Anharmonicity, the long free paths of sound waves, any electrons' heat and a film's interfaces are left out.", "known_error": "It usually reads low, and it failed its check on changes. For about 35 chalcogenide glasses and films at room temperature, it gave a median of about 0.75 of the measured value, and 0.6 to 1.15 for eight in ten. Most bulk selenides read about 0.7, as did Ge₂Sb₂Te₅, the best-measured film, while one laboratory's films and two Te-rich glasses mostly read high. It followed the changes among bulk Ge–Ga–Se glasses, but among like tellurides it did worse than assuming none. Other temperatures are unchecked, and many such glasses soften or crystallise below 600 K.", "at_300_k_w_per_m_k": 0.174, "along_x_y_and_z_at_300_k_w_per_m_k": [0.149, 0.172, 0.201], "by_temperature_w_per_m_k": {"100 K": 0.144, "150 K": 0.16, "200 K": 0.167, "250 K": 0.172, "300 K": 0.174, "400 K": 0.177, "500 K": 0.178, "600 K": 0.179}}, "run_times": ["r²SCAN+rVV10 relaxation, perturbation theory and Allen–Feldman sums in our DFT code (97 atoms): 472 s on 16 vCPUs (AMD EPYC)."]}